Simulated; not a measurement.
{"formula": "Gd2OSeF2", "space_group": "P6_3/m", "property": "electric field gradients and quadrupole couplings", "method": {"name": "r²SCAN", "program": "dft", "known_error": "In our tests on 74 crystals, none a known magnet or with a U, 83 quadrupole couplings lay typically 10% from the measured ones, but small ones can be far off, and in four salts with nearly degenerate d orbitals Fe's Mössbauer splittings were mostly 1.6 to 3 times too large."}, "notes": ["The gradients are for atoms at rest. Vzz is the tensor's principal value of largest size. A coupling is the size of eQVzz/h, for the isotope's tabulated quadrupole moment Q (Stone, IAEA, INDC(NDS)-0833, 2021). A site's number counts its element's sites in the structure's order.", "Spin–orbit coupling is left out, which can move the gradients at and beside Gd. In our tests it moved some heavy elements' by next to nothing, and Bi's in Bi₂Se₃ by over half.", "The gradient at Gd1 and Gd2 is less sure than the known error says: in our tests on three metals, Gd's was 0.4 to 1.6 times the measured one.", "The gradients are those of the magnetic state, whose order, uneven filling of the orbitals or slight distortion can give a site a gradient or an asymmetry that the structure's symmetry forbids. Where it makes a site's atoms differ, the largest is given. An NQR line leaves out the hyperfine field of that order, which would split it.", "The remaining notes are on the crystal's structure and ground state.", "The gap in r²SCAN is typically 20 to 30% too narrow, by our tests.", "r²SCAN can choose the wrong magnetic order, or give one to a crystal that really has none."], "caution": "The crystal's structure or ground state is in some doubt; see the notes after the results.", "values": {"sites": {"Gd1": {"Vzz_1e21_V_per_m2": -8.63, "asymmetry": 0.64, "isotope": "155Gd", "quadrupole_coupling_size_MHz": 265, "highest_NQR_line_MHz": 141}, "Gd2": {"Vzz_1e21_V_per_m2": 13.7, "asymmetry": 0.57, "isotope": "155Gd", "quadrupole_coupling_size_MHz": 422, "highest_NQR_line_MHz": 222}, "O": {"Vzz_1e21_V_per_m2": 1.18, "asymmetry": 0.19, "Vzz_axis": "at right angles to c", "isotope": "17O", "quadrupole_coupling_size_MHz": 0.733, "highest_NQR_line_MHz": 0.218}, "Se": {"Vzz_1e21_V_per_m2": -4.7, "asymmetry": 0.72}, "F1": {"Vzz_1e21_V_per_m2": 1.92, "asymmetry": 0.22}, "F2": {"Vzz_1e21_V_per_m2": -3.28, "asymmetry": 0.42}}}, "structure": {"cell": {"a": 13.519, "c": 3.786}, "sites": [["Gd", "6h", 0.0555, 0.2898, 0.25], ["Gd", "6h", 0.118, 0.6028, 0.25], ["O", "6h", 0.4275, 0.0147, 0.25], ["Se", "6h", 0.487, 0.2814, 0.25], ["F", "6h", 0.0667, 0.7514, 0.25], ["F", "6h", 0.2089, 0.1071, 0.25]], "relaxed_in": "r²SCAN", "starting_structure": "a calculated one from the Materials Project"}, "ground_state": {"method": "r²SCAN", "program": "dft", "energy_above_hull_meV_per_atom": 0, "magnetic_order": "antiferromagnetic", "kind_of_order_is_decided_in_this_method": false}, "notes_on_the_results": {"notes": ["By Löwdin's projections, O's p orbital along the axis of Vzz holds 1.64 electrons, and the two across it 1.66 each on average. These counts move charge from anions to cations, so they compare only between sites with like neighbours, and to about 0.03 electron. In our tests an imbalance of under 0.2 electron followed the gradient poorly.", "The remaining notes are on the crystal's structure and ground state.", "The magnetic order is undecided, since the lowest states are too close to rank with confidence."]}, "run_times": {"this_property": ["r²SCAN single point with electric field gradients (36 atoms, 90 k-points, spin-polarised): 8.1 min on 16 vCPUs (AMD EPYC).", "r²SCAN single point (36 atoms, 90 k-points, spin-polarised): 8.5 min on 16 vCPUs (AMD EPYC).", "Together these used 4.4 vCPU-hours."]}}